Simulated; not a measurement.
{"formula": "BaWO4", "space_group": "I4_1/a", "property": "point defect", "of": {"defect": "O vacancy"}, "method": {"name": "HSE06 supercell at one k-point, with the atoms held where r²SCAN left them after a search in PBEsol, and corrected for its size", "program": "VASP 6.6.1, with our DFT code for the band gap and the permittivities, and pydefect 0.10.1 for the correction", "known_error": "Seven anion vacancies' levels were 0.5 eV from measured ones on average."}, "notes": ["Charges from +2 to −2 were calculated, in a supercell of 60 atoms whose images lie 10.9 Å apart. There, at one mean-value k-point, away from Γ, VASP relaxed eleven defect structures with PBEsol, and then, with r²SCAN, the best at each charge that the defect held. A relaxation stops, often at its first step in the second functional, once it is predicted to gain under 4 meV more in the first or 8 meV in the second, and that gain is counted. One that runs out of steps may have up to 50 meV left. The size correction (after Kumagai and Oba) uses a static permittivity of 7.6 to 9.2 by axis. Of two sites it is on the one that is lowest at a charge of +2, by 0.00 eV in PBEsol. Its other charges were started only there, and on another site its levels may differ.", "Only the nearest neighbours are listed, so longer bonds may be left out.", "The remaining notes are on the crystal's structure and ground state.", "In a wide-gap oxide of Ti, V, Nb, Ta, Mo or W, the gap in r²SCAN is typically 0 to 15% below the measured edge of absorption, by our tests."], "caution": "Some of these results are doubtful; see the notes after them.", "values": {"host_band_gap_eV": 6.32, "stable_charges": [2, 0, -1], "further_charges_may_be_stable": true, "transition_levels": [{"charges": "+2/0", "above_valence_band_eV": 3.47, "below_conduction_band_eV": 2.84}, {"charges": "0/-1", "above_valence_band_eV": 5.86, "below_conduction_band_eV": 0.45}]}, "structure": {"origin_choice": 2, "cell": {"a": 5.644, "c": 12.683}, "sites": [["Ba", "4a", 0, 0.25, 0.125], ["W", "4b", 0, 0.25, 0.625], ["O", "16f", 0.125, 0.0197, 0.7036]], "relaxed_in": "r²SCAN", "starting_structure": "a calculated one from the Materials Project"}, "ground_state": {"method": "r²SCAN", "program": "our DFT code", "energy_above_hull_meV_per_atom": 0, "magnetic_order": "none"}, "notes_on_the_results": {"notes": ["VASP then ran HSE06 on four of the defect's structures and on the perfect cell, with the atoms held. Those are the states that were stable in r²SCAN or might become so, and the hybrid hasn't tested any other charge. The valence-band top is the perfect cell's highest level, moved by r²SCAN's step from its k-point to the true top, and the gap of 6.3 eV is HSE06's by our DFT code. These values leave out spin–orbit coupling, which narrows the ground state's gap by 0.05 eV.", "As the Fermi level rises through the gap, the defect's charge goes from +2 to 0, then −1. (+2/0) lies 3.47 eV above the valence-band top and 2.84 eV below the conduction-band bottom. It takes more than one electron at once, but there the charge +1 lies 0.09 eV higher, so near that a negative U isn't shown. (0/−1) lies 5.86 eV above the valence-band top and 0.45 eV below the conduction-band bottom.", "Counting from the valence-band top, the study from r²SCAN's energies, in the same gap, has (+2/0) at 3.45 eV; (0/−1) at 5.79 eV.", "At a charge of +2, one O atom nearby moves 2.6 Å, into the empty site (so that the vacancy is then on that atom's site), and then has 1 W at 1.75 Å. At a charge of 0, one O atom nearby moves 2.8 Å, into the empty site (so that the vacancy is then on that atom's site), and then has 1 W at 1.78 Å. At a charge of −1, with one unpaired electron and 84% of the atoms' spin on one W, one O atom nearby moves 2.9 Å, into the empty site (so that the vacancy is then on that atom's site), and then has 1 W at 1.83 Å and 2 Ba at 2.63 to 2.71 Å.", "At a charge of −1, HSE06 leaves a force of 0.8 eV/Å, net of any in the perfect cell, on an atom, so that state might gain up to some tenths of an eV by relaxing.", "In the study in r²SCAN, the last electron at a charge of −1 is bound hardly more deeply, if at all, than one that traps itself in the perfect crystal, which gains 1.01 eV with its self-interaction avoided. So it may belong or pass to the host, and that charge may not be stable. In such a compound of W, HSE06's gap may be too wide as well as too narrow, and the levels' depths err with it.", "The remaining notes are on the crystal's structure and ground state.", "The crystal's relaxation began in space group C2/c with 12 atoms in the primitive cell, and ended within 0.03 Å of the higher symmetry of space group I4_1/a."]}, "run_times": {"this_property": ["Our DFT code, r²SCAN single point, 2 runs (12 atoms): 8 s (45 k-points) and 17 s (180 k-points) on 4 vCPUs (AMD EPYC).", "Our DFT code, HSE06 single point with band energies (12 atoms, 32 k-points, bands at 6 k-points): 72 s on 16 vCPUs (AMD EPYC).", "Our DFT code, r²SCAN single point with band energies (12 atoms, 112 k-points, bands at 4 k-points): 10 s on 4 vCPUs (AMD EPYC).", "Our DFT code, r²SCAN DFPT Γ-point phonons, permittivity and Born charges with their ground state (12 atoms, 45 k-points, further k-points of its own for the field's response): 12 s on 16 vCPUs (AMD EPYC).", "pydefect, finite-size charge corrections, 16 runs: 2 to 4 s each on 4 vCPUs (AMD EPYC), summing to 36 s.", "Its runs, timed or not, include those on the perfect crystal, and the semilocal search for the defect's structures."]}}